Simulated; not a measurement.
{"material": "Cmc2₁ MoP₂(010) on I4/mcm W₅Si₃(100)", "family": "joints between two conductors", "design": {"substrate": "W5Si3", "film": "MoP2", "fit": 1}, "method": "One abrupt interface between two stoichiometric slabs in vacuum, at 0 K, with the film strained to the substrate. Indices are on the axes of each space group's standard setting. Each crystal was relaxed beforehand in r²SCAN+rVV10 in VASP. The learned potential PET-MAD ranked its faces and endings, and with D3 chose the arrangement, and but for magnetic metals and some other magnets set the film's thinning and inner displacements and each slab's far face, which DFT holds as they are. r²SCAN+rVV10 in our DFT code (PAW, 480 eV, dipole correction) relaxed up to 6 Å on each side of the interface, and the same atoms of each slab alone, for up to three pairs of endings. The values are those of the pair with the highest work of separation less the cost of its two cuts, which is the potential's less what the bare slabs gain in DFT.", "check_against_measurements": {"summary": "The works were compared with published values for 30 pairs. The 6 pairs of solid elements, whose values rest on estimated surface energies, were 0.27 J/m² off (root mean square), but the 24 of a metal on a carbide, nitride or boride, mostly measured as liquid drops and then raised by 28% (the median by which the solid metals' calculated surface energies exceed their liquids' measured surface tensions), were 1.3 J/m² too high on average, and their differences hardly beat predicting none (1.15 against 1.26 J/m²). The work functions of 41 faces, nearly all of elements, were 0.31 eV off, and 0.11 eV too low on average. Works between other compounds, and the distance, are unchecked. About a fifth of the library was added after this comparison: most of its magnets, ordered alloys and semimetals, every crystal of over 24 atoms, and those with Pr, Nd or a noble gas.", "properties": {"work of separation": {"bar": "missed, with an error in a change of 1.18 J/m², against a bar of 0.45 and 1.44 for predicting no change", "least_change_taken_as_resolved": "1.45 J/m²"}, "contact potential": {"bar": "missed, with an error in a change of 0.41 eV, against a bar of 0.30 and 0.82 for predicting no change", "least_change_taken_as_resolved": "0.45 eV"}}}, "warnings": ["Nothing tests how far the two crystals would react in time, or whether this interface could be grown. Other faces, endings or oxygen contents can give very different values."], "substrate": {"formula": "W5Si3", "space_group": "I4/mcm", "lattice_lengths_A": [9.595, 9.595, 4.925], "face": "(100)", "cells_in_the_ending": 1, "outer_planes_before_relaxing": "W₂, Si₂ at 1.0 Å, W₂ at 1.9 Å, W₂Si₂ at 2.7 Å", "on_the_relaxed_bare_face": "each element's outermost atom lies at a depth of 0.0 Å for W and 0.5 Å for Si", "bare_work_function_eV": 4.41}, "film": {"formula": "MoP2", "space_group": "Cmc2_1", "lattice_lengths_A": [3.156, 11.183, 4.99], "face": "(010)", "cells_in_the_ending": 1, "outer_planes_before_relaxing": "P, MoP at 1.3 Å", "on_the_relaxed_bare_face": "each element's outermost atom lies at a depth of 0.0 Å for P and 1.3 Å for Mo", "note": "The lattice lengths are the unstrained crystal's, and the bare levels the strained film's.", "bare_work_function_eV": 4.96}, "fit": "3 cells of MoP₂(010) on 1 of W₅Si₃(100), with [001] along [001], in 47.3 Å² and 102 atoms; the film is strained by +1.4% and −1.3% in the plane and +0.1% along its normal", "values": {"work_of_separation_J_per_m2": 2.11, "shortest_distance_across_A": 2.36, "contact_potential_eV": 0.55}, "standard_errors": {}, "definitions": {"work_of_separation_J_per_m2": "The energy to part the interface into two relaxed slabs, with the film still strained.", "shortest_distance_across_A": "The shortest distance between an atom of the substrate and one of the film.", "contact_potential_eV": "The film's work function less the substrate's, on the bare faces that join."}, "search": ["the learned potential PET-MAD, with D3's dispersion, relaxed 32 placings, and has a work of separation of 2.31 J/m² for this one", "W₅Si₃ ends, before relaxing and in one cell of its face, in W₂, Si₂ at 1.0 Å, W₂ at 1.9 Å, W₂Si₂ at 2.7 Å", "MoP₂ ends, before relaxing and in one cell of its face, in P, MoP at 1.3 Å"], "other_endings": [], "bonding": "shortest distance across 2.36 Å (P–W, the film's atom first); contacts within 1.17 times their covalent radii and 0.7 Å of both atoms' shortest: P–W 8.5 per nm² at 2.36–2.66 Å, P–Si 2.1 per nm² at 2.47 Å, Mo–W 2.1 per nm² at 2.95 Å", "structure": {"cell_A": [[4.925, 0.0, 0.0], [0.0, 9.595, 0.0], [0.0, 0.0, 44.8]], "symbols": "W W Si Si W W W W Si Si W W Si Si W W W W Si Si W W W W Si Si W W Si Si W W W W Si Si W W W W Si Si W W Si Si W W P Mo P P Mo P P Mo P P Mo P P Mo P P Mo P P Mo P P Mo P P Mo P P Mo P P Mo P P Mo P P Mo P P Mo P P Mo P P Mo P P Mo P P Mo P", "substrate_atoms": 48, "positions_from_the_learned_potential_A": [[0.0, 4.18, 6.71], [2.47, 5.42, 6.71], [2.46, 2.99, 7.35], [0.01, 6.6, 7.35], [2.46, 7.38, 8.38], [0.0, 2.22, 8.38], [1.23, 4.8, 9.1], [3.7, 4.8, 9.09], [1.23, 0.0, 8.73], [3.69, 0.0, 8.73], [2.46, 2.12, 9.74], [0.0, 7.48, 9.74], [2.47, 6.44, 10.69], [0.0, 3.16, 10.69], [2.46, 8.93, 11.09], [4.92, 0.66, 11.1], [0.0, 5.54, 11.69], [2.46, 4.06, 11.69], [4.93, 7.99, 12.2], [2.46, 1.61, 12.2], [4.93, 2.65, 13.09], [2.46, 6.94, 13.09], [3.69, 0.0, 13.81], [1.23, 0.0, 13.81], [3.69, 4.8, 13.81], [1.23, 4.8, 13.81], [4.93, 6.94, 14.54], [2.46, 2.65, 14.54], [0.0, 1.61, 15.43], [2.46, 7.99, 15.43], [0.0, 4.06, 15.94], [2.46, 5.54, 15.93], [2.47, 0.67, 16.53], [0.0, 8.93, 16.53], [2.45, 3.17, 16.94], [0.01, 6.46, 16.94], [2.46, 7.49, 17.9], [0.01, 2.1, 17.9], [1.23, 4.84, 18.51], [3.69, 4.83, 18.48], [1.23, 9.57, 18.87], [3.71, 9.56, 18.87], [2.48, 2.14, 19.18], [0.01, 7.34, 19.29], [2.51, 6.58, 20.23], [4.89, 3.21, 20.18], [4.83, 5.53, 21.18], [2.44, 4.03, 20.94], [4.45, 8.8, 38.09], [0.88, 7.21, 36.73], [2.78, 8.8, 36.68], [0.32, 8.81, 35.01], [3.36, 7.21, 34.78], [1.9, 8.81, 33.56], [4.34, 7.2, 32.48], [0.9, 8.81, 31.27], [2.77, 7.23, 31.0], [0.31, 0.83, 29.46], [3.36, 8.82, 29.19], [1.88, 7.2, 27.98], [4.37, 8.81, 26.92], [0.9, 7.21, 25.68], [2.78, 8.81, 25.49], [0.37, 8.8, 23.77], [3.37, 0.77, 23.75], [2.04, 8.82, 22.33], [4.45, 2.4, 38.09], [0.88, 0.81, 36.73], [2.78, 2.41, 36.68], [0.32, 2.41, 35.01], [3.36, 0.81, 34.78], [1.9, 2.41, 33.56], [4.34, 0.8, 32.48], [0.9, 2.42, 31.27], [2.77, 0.83, 31.0], [0.31, 4.03, 29.46], [3.36, 2.42, 29.19], [1.88, 0.8, 27.98], [4.36, 2.41, 26.91], [0.9, 0.8, 25.68], [2.78, 2.4, 25.47], [0.28, 2.38, 23.81], [3.35, 4.02, 23.72], [2.02, 2.29, 22.49], [4.45, 5.6, 38.09], [0.88, 4.01, 36.73], [2.78, 5.6, 36.68], [0.32, 5.61, 35.01], [3.36, 4.01, 34.78], [1.9, 5.61, 33.56], [4.34, 4.0, 32.48], [0.9, 5.62, 31.27], [2.77, 4.03, 31.0], [0.31, 7.23, 29.46], [3.36, 5.62, 29.19], [1.88, 4.0, 27.98], [4.36, 5.61, 26.91], [0.89, 4.01, 25.67], [2.76, 5.62, 25.47], [0.21, 5.62, 23.84], [3.37, 7.24, 23.74], [2.0, 5.75, 22.54]], "relaxed_positions_A": [[0.0, 4.18, 6.71], [2.47, 5.42, 6.71], [2.46, 2.99, 7.35], [0.01, 6.6, 7.35], [2.46, 7.38, 8.38], [0.0, 2.22, 8.38], [1.23, 4.8, 9.1], [3.7, 4.8, 9.09], [1.23, 0.0, 8.73], [3.69, 0.0, 8.73], [2.46, 2.12, 9.74], [0.0, 7.48, 9.74], [2.47, 6.44, 10.69], [0.0, 3.16, 10.69], [2.46, 8.93, 11.09], [4.92, 0.66, 11.1], [0.0, 5.54, 11.69], [2.46, 4.06, 11.69], [4.93, 7.99, 12.2], [2.46, 1.61, 12.2], [4.93, 2.65, 13.09], [2.46, 6.94, 13.09], [3.69, 0.0, 13.81], [1.23, 0.0, 13.81], [3.69, 4.8, 13.81], [1.23, 4.8, 13.81], [4.93, 6.94, 14.54], [2.46, 2.65, 14.54], [-0.0, 1.6, 15.42], [2.46, 8.0, 15.42], [-0.01, 4.04, 15.98], [2.45, 5.56, 15.95], [2.46, 0.69, 16.51], [-0.01, 8.92, 16.52], [2.44, 3.19, 16.95], [-0.0, 6.44, 16.95], [2.46, 7.47, 17.89], [-0.01, 2.08, 17.89], [1.21, 4.82, 18.55], [3.68, 4.81, 18.52], [1.22, 9.54, 18.86], [3.7, 9.54, 18.89], [2.47, 2.12, 19.17], [-0.01, 7.33, 19.32], [2.47, 6.53, 20.21], [4.88, 3.18, 20.18], [4.83, 5.5, 21.21], [2.41, 3.99, 20.94], [4.49, 8.8, 38.13], [0.92, 7.21, 36.77], [2.82, 8.8, 36.72], [0.35, 8.8, 35.04], [3.4, 7.2, 34.82], [1.94, 8.8, 33.6], [4.38, 7.2, 32.52], [0.93, 8.81, 31.31], [2.81, 7.22, 31.04], [0.35, 0.83, 29.49], [3.39, 8.82, 29.23], [1.92, 7.2, 28.02], [4.41, 8.81, 26.94], [0.95, 7.21, 25.69], [2.84, 8.82, 25.5], [0.44, 8.81, 23.82], [3.41, 0.77, 23.73], [2.06, 8.82, 22.34], [4.49, 2.4, 38.13], [0.92, 0.81, 36.77], [2.82, 2.41, 36.72], [0.35, 2.41, 35.04], [3.4, 0.81, 34.82], [1.94, 2.41, 33.6], [4.38, 0.8, 32.52], [0.93, 2.42, 31.31], [2.81, 0.83, 31.04], [0.35, 4.03, 29.49], [3.39, 2.42, 29.23], [1.92, 0.8, 28.02], [4.41, 2.41, 26.94], [0.95, 0.8, 25.7], [2.83, 2.39, 25.49], [0.33, 2.4, 23.89], [3.39, 4.02, 23.72], [2.01, 2.29, 22.52], [4.49, 5.6, 38.13], [0.92, 4.01, 36.77], [2.82, 5.6, 36.72], [0.35, 5.61, 35.04], [3.4, 4.01, 34.82], [1.94, 5.61, 33.6], [4.38, 4.0, 32.52], [0.93, 5.61, 31.31], [2.81, 4.03, 31.04], [0.35, 7.22, 29.49], [3.39, 5.62, 29.23], [1.92, 4.0, 28.02], [4.4, 5.61, 26.94], [0.93, 4.01, 25.69], [2.81, 5.62, 25.5], [0.27, 5.61, 23.84], [3.41, 7.24, 23.73], [2.03, 5.75, 22.51]], "largest_force_eV_per_A": 0.06}, "run_times": ["structure search with the learned potential PET-MAD and D3 (102 atoms): 183 s on 16 vCPUs (AMD EPYC).", "r²SCAN+rVV10 relaxation of a slab in our DFT code, 3 runs (48 to 102 atoms): 42 to 143 s each on 16 vCPUs (AMD EPYC).", "r²SCAN+rVV10 single point of a slab in our DFT code, 3 runs (48 to 102 atoms): 24 to 259 s each on 16 vCPUs (AMD EPYC)."]}